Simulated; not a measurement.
{"formula": "RbBr6Cl", "space_group": "P1", "property": "orbital make-up of the electronic states", "method": {"name": "r²SCAN+rVV10, with Löwdin's projections of the states", "program": "our DFT code", "known_error": "In our tests on 61 crystals, our DFT code and VASP agreed within 0.05 eV on a centre and 1 point on a share nine times in ten, but another choice of orbitals often changes a share by 10 to 60% of itself, and typically moves a centre by 0.1 eV, or by 0.3 for an early metal's d and 0.7 for a metal's p."}, "notes": ["Our DFT code projects the states on free atoms' orbitals, made orthogonal by Löwdin's method, and our own script averages over energy, so counts and shares are approximate.", "A shell's centre is the mean energy of the middle 80% of its filled states, over all its element's atoms, and its marks are the means around their 10% and 90% points. Its count includes its share of the bonds, so a formally empty shell has one too.", "Energies are from the valence-band top, and states are counted down to −17 eV. A shell may have gaps between its marks, so its centre is a mean and needn't be a level. Weight in a distant band can pull a mark far out, and the centre too.", "The shares of the highest filled and the lowest empty state are means over any states that are degenerate with them. Those within 0.3 eV can differ, since a flatter band nearby can outweigh that state.", "The rest of the states lies in shells that aren't named, such as most elements' outer s, or in no orbital, as between the atoms. Most metals' empty p shells aren't projected on, so their neighbours' counts and shares take in part of that weight.", "These states are calculated without spin–orbit coupling, which would split Br 4p and Rb 4p.", "The remaining notes are on the crystal's structure and ground state.", "The gap of a halide in r²SCAN+rVV10 is typically 25 to 35% too narrow, by our tests."], "caution": "The crystal's structure or ground state is in some doubt; see the notes after the results.", "values": {"filled_shells": {"Rb 4p": {"electrons_per_atom": 6.0, "centre_eV": -9.51, "lower_mark_eV": -9.6, "upper_mark_eV": -9.5}, "Br 4p": {"electrons_per_atom": 5.1, "centre_eV": -1.91, "lower_mark_eV": -4.7, "upper_mark_eV": -0.3}, "Cl 3p": {"electrons_per_atom": 5.3, "centre_eV": -1.94, "lower_mark_eV": -4.6, "upper_mark_eV": -0.6}}, "shares_within_0.3_eV_of_the_valence_band_top_percent": {"Br 4p": 93, "Cl 3p": 7, "the rest": 1}, "shares_within_0.3_eV_of_the_conduction_band_bottom_percent": {"Br 4p": 88, "Cl 3p": 6, "the rest": 6}, "shares_of_the_highest_filled_state_percent": {"Br 4p": 92, "Cl 3p": 7}, "shares_of_the_lowest_empty_state_percent": {"Br 4p": 87, "Cl 3p": 5, "the rest": 8}}, "structure": {"cell": {"a": 5.759, "b": 7.668, "c": 7.479, "alpha": 113.29, "beta": 90.96, "gamma": 106.7}, "sites": [["Rb", "1a", 0, 0, 0], ["Br", "1a", 0.2835, 0.742, 0.1617], ["Br", "1a", 0.8702, 0.5266, 1.0246], ["Br", "1a", 0.4868, -0.0316, 0.7226], ["Br", "1a", 0.5722, 0.642, 0.5781], ["Br", "1a", 0.6679, 1.1828, 0.3574], ["Br", "1a", 1.0907, 0.3982, 0.4654], ["Cl", "1a", 0.4091, 0.2932, 0.8657]], "relaxed_in": "r²SCAN+rVV10", "starting_structure": "a calculated one from the Open Quantum Materials Database"}, "ground_state": {"method": "r²SCAN+rVV10", "program": "our DFT code", "energy_above_hull_meV_per_atom": 59, "magnetic_order": "none"}, "notes_on_the_results": {"notes": ["The highest energy at which Rb 4p holds most of the states is −9.46 eV, and the next band begins 4.40 eV above that.", "The remaining notes are on the crystal's structure and ground state.", "The crystal's relaxation moved far from the starting structure."]}, "run_times": {"this_property": ["Our DFT code, r²SCAN+rVV10 single point with density of states (8 atoms, 80 k-points, 720-point k-mesh for the density of states): 25 s on 16 vCPUs (AMD EPYC)."]}}